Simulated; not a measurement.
{"material": "V(110) on NiSi₂(110) (fluorite structure)", "family": "metal films on ceramics with which they would react", "design": {"metal": "V(110)", "substrate": "NiSi2(110)"}, "interface": "V(110) on NiSi₂(110) (fluorite structure)", "metal_structure": "bcc", "model": "A clean film on a clean face, at 0 K. It is strained to a common cell with at least six of its atoms to a layer, and never to a smaller one or a multiple of that, even where the two lattices match, so it usually meets the face at many different sites. The work of adhesion is the work to part them, or twice the metal's surface energy if that is less. The contact angle follows from it by the Young–Dupré equation.", "method": "r²SCAN+rVV10 with PAW at 450 eV, in the DFT code. The learned potential PET-MAD searched for the face's reconstruction and the film's placing, and DFT relaxed the lowest that it found, with the ceramic's lower half held and the film's outer layers rigid. There is no dipole correction. Each material's crystal and surface energy, and an insulator's band edges, were calculated once beforehand, and aren't among this design's timed runs.", "check_against_measurements": {"summary": "This method failed its check. On 45 pairs that would react, changes in the work of adhesion were 1.3 J/m² from those of liquid drops, mostly read at second hand, where 0.45 was allowed and predicting none gives 0.94. Under half of the large changes had the right sign. The drops' works were divided by 0.78, for temperature. A real drop lies on the products of its reaction, while this film lies on the unreacted crystal. The angle was not scored, and the height and any barrier are unchecked.", "properties": {}}, "work_of_adhesion_J_per_m2": 4.3, "work_to_part_J_per_m2": 4.3, "work_to_part_before_sides_relax_J_per_m2": 4.58, "work_to_part_by_PET_MAD_J_per_m2": 3.73, "contact_angle_degrees": 62, "metal_surface_energy_J_per_m2": 2.92, "ceramic_surface_energy_mean_of_both_faces_J_per_m2": 1.48, "first_layer_above_highest_ceramic_atom_angstrom": 1.99, "first_layer_to_nearest_ceramic_atom": {"V–Ni": {"least_angstrom": 2.43, "mean_angstrom": 2.94}, "V–Si": {"least_angstrom": 2.37, "mean_angstrom": 2.53}}, "in_the_top_angstrom_of_a_cell_of_the_bare_face": "2 Si and 1 Ni", "area_angstrom2": 81.8, "film_principal_strains": [0.0375, -0.032], "angle_as_laid_between_film_shortest_in_plane_bond_and_face_shortest_repeat_degrees": 8.9, "k_mesh": [4, 2, 1], "crystals": ["NiSi₂ is indexed in Fm-3m, with a = 5.376 Å, as DFT relaxed it. It started from the Crystallography Open Database's entry 1537763, which PET-MAD relaxed first."], "structure_relaxed_by_PET_MAD": {"cell_angstrom": [[3.802, 5.376, 0.0], [-11.405, 5.376, 0.0], [0.0, 0.0, 27.186]], "elements": ["Ni", "Ni", "Ni", "Ni", "Si", "Si", "Si", "Si", "Si", "Si", "Si", "Si", "Ni", "Ni", "Ni", "Ni", "Si", "Si", "Si", "Si", "Si", "Si", "Si", "Si", "Ni", "Ni", "Ni", "Ni", "Si", "Si", "Si", "Si", "Si", "Si", "Si", "Si", "Ni", "Ni", "Ni", "Ni", "Si", "Si", "Si", "Si", "Si", "Si", "Si", "Si", "Ni", "Ni", "Ni", "Ni", "Si", "Si", "Si", "Si", "Si", "Si", "Si", "Si", "V", "V", "V", "V", "V", "V", "V", "V", "V", "V", "V", "V", "V", "V", "V", "V", "V", "V", "V", "V", "V", "V", "V", "V", "V", "V", "V", "V", "V", "V", "V", "V", "V", "V", "V", "V", "V", "V", "V", "V", "V", "V", "V", "V", "V", "V", "V", "V", "V", "V", "V", "V"], "positions_angstrom": [[-5.705, 8.063, 5.594], [-1.903, 8.063, 5.594], [1.898, 2.687, 5.594], [-1.903, 2.687, 5.594], [-7.606, 6.635, 5.5], [-3.804, 6.635, 5.5], [-0.002, 1.258, 5.5], [-0.002, 6.635, 5.5], [-7.606, 9.492, 5.5], [-7.606, 4.116, 5.5], [-0.002, 4.116, 5.5], [-3.804, 4.116, 5.5], [-7.602, 5.376, 7.509], [-3.801, 5.376, 7.509], [-11.404, 5.376, 7.509], [0.001, 5.376, 7.509], [-5.702, 9.407, 7.402], [-5.702, 4.031, 7.402], [1.901, 4.031, 7.402], [-1.9, 4.031, 7.402], [-5.702, 6.721, 7.402], [-1.901, 6.721, 7.402], [-9.504, 6.721, 7.402], [-1.901, 1.345, 7.402], [-5.702, 8.064, 9.35], [-5.702, 2.688, 9.35], [1.901, 2.688, 9.35], [-1.901, 2.688, 9.35], [-7.603, 6.72, 9.35], [-3.802, 6.72, 9.35], [0.0, 1.344, 9.35], [0.0, 6.72, 9.35], [-7.603, 9.408, 9.35], [-7.603, 4.032, 9.35], [0.0, 4.032, 9.35], [-3.802, 4.032, 9.35], [-7.6, 5.449, 11.266], [-3.774, 5.392, 11.244], [3.799, 5.306, 11.261], [-0.032, 5.354, 11.243], [-5.661, 9.406, 11.268], [-5.682, 4.068, 11.252], [1.865, 4.009, 11.255], [-1.933, 4.002, 11.256], [-5.665, 6.745, 11.256], [-1.872, 6.744, 11.252], [-9.545, 6.726, 11.273], [-1.924, 1.303, 11.249], [-5.543, 8.059, 13.1], [-5.637, 2.735, 13.068], [-9.665, 8.086, 13.104], [-1.975, 2.625, 13.07], [-7.634, 6.792, 13.312], [-3.613, 6.751, 13.163], [-0.086, 1.132, 13.201], [-0.04, 6.557, 13.291], [-7.572, 9.32, 13.302], [-7.51, 4.236, 13.205], [-0.204, 3.991, 13.169], [-3.768, 4.184, 13.29], [-8.258, 10.469, 15.356], [-7.693, 13.048, 15.262], [-10.286, 12.489, 15.4], [-7.052, 15.507, 15.325], [-9.749, 14.895, 15.264], [-12.534, 14.358, 15.396], [-15.132, 13.795, 15.259], [-13.074, 11.952, 15.259], [-11.969, 16.714, 15.317], [-14.569, 16.371, 15.367], [-17.115, 16.093, 15.187], [-13.992, 18.957, 15.384], [-5.034, 13.245, 15.386], [-7.3, 9.308, 17.44], [-6.678, 11.808, 17.392], [-9.294, 11.423, 17.456], [-6.099, 14.31, 17.447], [-8.717, 13.905, 17.427], [-11.409, 13.418, 17.47], [-14.102, 12.932, 17.425], [-8.177, 16.362, 17.431], [-10.841, 15.852, 17.429], [-13.524, 15.412, 17.456], [-16.145, 15.025, 17.391], [-12.918, 17.901, 17.445], [-15.523, 17.526, 17.443], [-8.338, 10.316, 19.582], [-7.754, 12.797, 19.582], [-10.386, 12.383, 19.582], [-7.169, 15.278, 19.582], [-9.801, 14.865, 19.582], [-12.432, 14.451, 19.582], [-15.064, 14.038, 19.582], [-13.017, 11.97, 19.582], [-11.848, 16.933, 19.582], [-14.48, 16.519, 19.582], [-17.111, 16.105, 19.582], [-13.895, 19.0, 19.582], [-5.122, 13.211, 19.582], [-7.315, 9.282, 21.686], [-6.73, 11.763, 21.686], [-9.362, 11.35, 21.686], [-6.145, 14.244, 21.686], [-8.777, 13.831, 21.686], [-11.409, 13.417, 21.686], [-14.041, 13.004, 21.686], [-8.192, 16.312, 21.686], [-10.824, 15.899, 21.686], [-13.456, 15.485, 21.686], [-16.088, 15.072, 21.686], [-12.871, 17.966, 21.686], [-15.503, 17.553, 21.686]]}, "structure_relaxed_by_DFT": {"cell_angstrom": [[3.802, 5.376, 0.0], [-11.405, 5.376, 0.0], [0.0, 0.0, 27.186]], "elements": ["Ni", "Ni", "Ni", "Ni", "Si", "Si", "Si", "Si", "Si", "Si", "Si", "Si", "Ni", "Ni", "Ni", "Ni", "Si", "Si", "Si", "Si", "Si", "Si", "Si", "Si", "Ni", "Ni", "Ni", "Ni", "Si", "Si", "Si", "Si", "Si", "Si", "Si", "Si", "Ni", "Ni", "Ni", "Ni", "Si", "Si", "Si", "Si", "Si", "Si", "Si", "Si", "Ni", "Ni", "Ni", "Ni", "Si", "Si", "Si", "Si", "Si", "Si", "Si", "Si", "V", "V", "V", "V", "V", "V", "V", "V", "V", "V", "V", "V", "V", "V", "V", "V", "V", "V", "V", "V", "V", "V", "V", "V", "V", "V", "V", "V", "V", "V", "V", "V", "V", "V", "V", "V", "V", "V", "V", "V", "V", "V", "V", "V", "V", "V", "V", "V", "V", "V", "V", "V"], "positions_angstrom": [[-5.705, 8.063, 5.594], [-1.903, 8.063, 5.594], [1.898, 2.687, 5.594], [-1.903, 2.687, 5.594], [-7.606, 6.635, 5.5], [-3.804, 6.635, 5.5], [-0.002, 1.258, 5.5], [-0.002, 6.635, 5.5], [-7.606, 9.492, 5.5], [-7.606, 4.116, 5.5], [-0.002, 4.116, 5.5], [-3.804, 4.116, 5.5], [-7.602, 5.376, 7.509], [-3.801, 5.376, 7.509], [-11.404, 5.376, 7.509], [0.001, 5.376, 7.509], [-5.702, 9.407, 7.402], [-5.702, 4.031, 7.402], [1.901, 4.031, 7.402], [-1.9, 4.031, 7.402], [-5.702, 6.721, 7.402], [-1.901, 6.721, 7.402], [-9.504, 6.721, 7.402], [-1.901, 1.345, 7.402], [-5.702, 8.064, 9.35], [-5.702, 2.688, 9.35], [1.901, 2.688, 9.35], [-1.901, 2.688, 9.35], [-7.603, 6.72, 9.35], [-3.802, 6.72, 9.35], [0.0, 1.344, 9.35], [0.0, 6.72, 9.35], [-7.603, 9.408, 9.35], [-7.603, 4.032, 9.35], [0.0, 4.032, 9.35], [-3.802, 4.032, 9.35], [-7.599, 5.449, 11.257], [-3.769, 5.396, 11.24], [3.795, 5.299, 11.258], [-0.036, 5.352, 11.241], [-5.662, 9.405, 11.25], [-5.683, 4.073, 11.235], [1.86, 3.998, 11.25], [-1.927, 3.995, 11.251], [-5.666, 6.751, 11.247], [-1.879, 6.752, 11.249], [-9.548, 6.72, 11.251], [-1.923, 1.299, 11.234], [-5.577, 8.082, 13.093], [-5.652, 2.762, 13.06], [-9.636, 8.038, 13.094], [-1.96, 2.607, 13.061], [-7.647, 6.79, 13.3], [-3.633, 6.783, 13.136], [-0.079, 1.141, 13.172], [-0.062, 6.575, 13.245], [-7.565, 9.326, 13.3], [-7.538, 4.224, 13.169], [-0.175, 3.961, 13.136], [-3.747, 4.171, 13.243], [-8.321, 10.502, 15.35], [-7.695, 13.066, 15.236], [-10.295, 12.542, 15.337], [-7.103, 15.556, 15.306], [-9.715, 14.909, 15.234], [-12.522, 14.314, 15.335], [-15.125, 13.791, 15.231], [-13.105, 11.949, 15.232], [-11.918, 16.681, 15.3], [-14.504, 16.351, 15.349], [-17.115, 16.111, 15.126], [-13.979, 18.949, 15.382], [-5.038, 13.277, 15.383], [-7.3, 9.32, 17.388], [-6.668, 11.825, 17.331], [-9.291, 11.443, 17.394], [-6.093, 14.328, 17.394], [-8.71, 13.923, 17.367], [-11.41, 13.423, 17.412], [-14.109, 12.923, 17.363], [-8.182, 16.382, 17.391], [-10.838, 15.841, 17.389], [-13.527, 15.403, 17.392], [-16.15, 15.021, 17.328], [-12.925, 17.895, 17.393], [-15.519, 17.527, 17.388], [-8.338, 10.319, 19.447], [-7.753, 12.8, 19.447], [-10.385, 12.387, 19.447], [-7.168, 15.282, 19.447], [-9.8, 14.868, 19.447], [-12.432, 14.454, 19.447], [-15.064, 14.041, 19.447], [-13.017, 11.973, 19.447], [-11.847, 16.936, 19.447], [-14.479, 16.522, 19.447], [-17.111, 16.109, 19.447], [-13.894, 19.004, 19.447], [-5.121, 13.214, 19.447], [-7.314, 9.285, 21.551], [-6.73, 11.766, 21.551], [-9.362, 11.353, 21.551], [-6.145, 14.248, 21.551], [-8.777, 13.834, 21.551], [-11.408, 13.421, 21.551], [-14.04, 13.007, 21.551], [-8.192, 16.316, 21.551], [-10.824, 15.902, 21.551], [-13.456, 15.488, 21.551], [-16.087, 15.075, 21.551], [-12.871, 17.97, 21.551], [-15.502, 17.556, 21.551]]}, "notes_on_the_results": {"warnings": ["The ceramic itself would cleave for less than the work of adhesion, at 2.95 J/m².", "By PET-MAD's energies of known phases, these two would react, by 0.41 eV an atom. This is their contact before any new phase has grown."]}, "run_times": ["search of a film's placings with PET-MAD (112 atoms): 50 s on 16 vCPUs (Intel Xeon).", "r²SCAN+rVV10 relaxation of a slab, 5 runs (52 to 112 atoms): 26 to 254 s each on 16 vCPUs (AMD EPYC, Intel Xeon)."]}